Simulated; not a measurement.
{"formula": "Sc2Pd3Al9", "space_group": "C2/c", "property": "magnetic moments under pressure", "method": {"name": "r²SCAN, from cells of slightly less and more volume with the shape and atoms relaxed, at 0 K", "program": "dft", "known_error": "In our tests of r²SCAN on three strongly magnetic metals, the net moment's fall with pressure was within 12% of the measured one in two of them, but three times too small in YFe₂, and in 29 crystals whose d ln m/d ln V was 1 or more, another meta-GGA found no magnetic order in half, and typically differed by a factor of two in the rest."}, "caution": "The crystal's structure or ground state is in some doubt; see the notes after the results.", "structure": {"cell": {"a": 13.074, "b": 7.521, "c": 10.195, "beta": 115.21}, "sites": [["Sc", "8f", 0.1691, 0.0838, 0.25], ["Pd", "4c", 0.25, 0.25, 0], ["Pd", "8f", 0.086, 0.2417, 0.5004], ["Al", "4e", 0, 0.3679, 0.25], ["Al", "8f", 0.0574, 0.08, 0.9213], ["Al", "8f", 0.1053, 0.3133, 0.7482], ["Al", "8f", 0.106, 0.4141, 0.0646], ["Al", "8f", 0.2256, 0.4152, 0.4238]], "relaxed_in": "r²SCAN", "starting_structure": "a calculated one from the Alexandria database"}, "values": {"log_moment_slope_with_log_volume": 2.07, "hydrostatic_bulk_modulus_GPa": 118}, "ground_state": {"method": "r²SCAN", "program": "dft", "energy_above_hull_meV_per_atom": 13, "magnetic_order": "ferromagnetic"}, "notes_on_the_results": {"notes": ["With 2% less and more volume (steps of 0.02 in ln V), and the shape and atoms relaxed, in the same magnetic order, the pressure changes by +2.46 and −2.25 GPa, which is a bulk modulus of 118 GPa. Each 1% of volume changes a by 0.30%, b by 0.31% and c by 0.38%, and the angles too.", "The integral of the spin density's size, which is 0.09 μB per atom, changes by −4.56% when squeezed and by +3.73% when stretched, so d ln m/d ln V is 2.07. The net moment changes by −0.036 and +0.028 μB per formula unit.", "The remaining notes are on the crystal's structure and ground state.", "DFT often gives a metal weak moments that the real one lacks, so this one's may not be real."]}, "run_times": {"this_property": ["r²SCAN relaxation in a fixed cell, 7 runs (28 atoms, 200 k-points, spin-polarised): from 94 s (2 steps) to 4.8 min (4 steps) on 16 vCPUs (Intel Xeon), summing to 22 min."]}}